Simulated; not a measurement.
{"formula": "Sc3MnB7", "space_group": "Cmcm", "property": "relaxed structure and formation energy", "method": {"name": "r²SCAN", "program": "dft", "known_error": "On magnetic metals in our tests, it missed measured formation enthalpies by 0.08 eV per atom and volumes by 2% on average. Its competing phases and elements may have used one too. Put on one zero, their energies agreed within 0.13 meV per atom in nine of ten, but about one magnetic run in fifty ended in another state."}, "notes": ["A learned potential took the relaxation's first steps, and DFT finished it. No distortion of lower symmetry was looked for, except any that an order of spins or orbitals brings, so the crystal may be unstable against one.", "The hull is built from a list of measured and predicted phases of these elements, in the same method. Most of those were relaxed by a learned potential and then loosely by DFT, which in a few left the potential's cell as it was.", "In our tests the cohesive energies of 22 transition metals missed by 0.4 eV per atom on average, and a compound carries its elements' errors in proportion.", "The states at the Fermi level are averaged over about 0.1 eV.", "A label such as Sc1 counts that element's sites, in the structure's order.", "Our list of phases has no other structure of this formula, so none was compared.", "r²SCAN can give a metal moments that are too large, or that the real one lacks, and can choose the wrong order."], "caution": "Some of these results are doubtful; see the notes after them.", "structure": {"cell": {"a": 3.241, "b": 14.868, "c": 8.95}, "sites": [["Sc", "4c", 0, 0.2447, 0.25], ["Sc", "8f", 0, 0.1062, 0.5572], ["Mn", "4c", 0, 0.0514, 0.25], ["B", "4c", 0, 0.4482, 0.25], ["B", "8f", 0, 0.272, 0.533], ["B", "8f", 0, 0.368, 0.6508], ["B", "8f", 0, 0.4824, 0.5946]], "relaxed_in": "r²SCAN", "before_relaxation": {"source": "a calculated one from the Alexandria database", "space_group": "Cmcm", "cell": {"a": 3.257, "b": 14.862, "c": 8.94}, "sites": [["Sc", "4c", 0, 0.2431, 0.25], ["Sc", "8f", 0, 0.1056, 0.557], ["Mn", "4c", 0, 0.0512, 0.25], ["B", "4c", 0, 0.4488, 0.25], ["B", "8f", 0, 0.2719, 0.5325], ["B", "8f", 0, 0.3682, 0.6509], ["B", "8f", 0, 0.4821, 0.5949]]}}, "values": {"formation_energy_eV_per_atom": -0.816, "energy_above_hull_meV_per_atom": 8, "cohesive_energy_eV_per_atom": 6.15, "band_gap_eV": 0.0, "states_at_fermi_level_per_eV_per_atom": 0.3, "unenhanced_sommerfeld_coefficient_mJ_per_K2_per_mol_of_atoms": 0.7, "density_g_per_cm3": 4.09, "volume_Å3_per_atom": 9.8, "magnetic_order": "antiferromagnetic", "kind_of_order_is_decided_in_this_method": false, "net_moment_μB_per_formula_unit": 0.0, "dimensions_of_bonding": 3, "is_polar": false, "nearest_neighbours_Å": {"B–B": 1.73, "Mn–B": 2.19, "Sc–B": 2.47}, "neighbours": {"Sc1": "11 B (10 at 2.49 to 2.57 and 1 at 3.02 Å), 1 Mn at 2.87 Å and 8 Sc (6 at 3.24 and 2 at 3.43 Å)", "Sc2": "11 B at 2.47 to 2.56 Å, 2 Mn at 2.87 and 2.91 Å and 7 Sc at 3.24 to 3.45 Å", "Mn": "10 B (4 at 2.19, 4 at 2.20 and 2 at 2.23 Å) and 5 Sc (3 at 2.87 and 2 at 2.91 Å)", "B1": "2 B at 1.73 Å (107° apart), 2 Mn at 2.23 Å and 5 Sc (4 at 2.50 and 1 at 3.02 Å)", "B2": "3 B (1 at 1.77 and 2 at 1.84 Å) and 6 Sc at 2.47 to 2.57 Å", "B3 and B4": "3 B at 1.73 to 1.78 Å, 2 Mn at 2.19 to 2.20 Å and 4 Sc at 2.48 to 2.50 Å"}, "shortest_distances_of_other_pairs_Å": {"Mn–Mn": 3.24}, "lowest_mixture_of_other_formulas": [{"formula": "ScB2", "space_group": "P6/mmm", "share_of_atoms": 0.818, "formation_energy_eV_per_atom": -0.903, "structure_is_from": "the Materials Project"}, {"formula": "MnB", "space_group": "Pnma", "share_of_atoms": 0.182, "formation_energy_eV_per_atom": -0.468, "structure_is_from": "the Materials Project"}], "energy_above_that_mixture_meV_per_atom": 8}, "notes_on_the_results": {"notes": ["The formation energy is relative to hcp Sc (ferromagnetic in r²SCAN, unlike the real metal; the moments lower it by about 40 meV per atom), antiferromagnetic δ-Mn (lower in r²SCAN than its usual form) and α-rhombohedral B.", "The relaxed crystal is itself among the listed phases, one built by analogy with a form of Y₃MnB₇.", "The magnetic order is undecided, since the lowest states are too close to rank with confidence."]}, "run_times": {"relaxation_and_ground_state": ["The learned potential PET-OMat, first guess at the structure, which DFT may not use (22 atoms): 12 s on 4 vCPUs (AMD EPYC).", "r²SCAN single point (22 atoms, 81 k-points, spin-polarised): 20 s on 4 vCPUs (AMD EPYC).", "r²SCAN single point, 18 runs: from 9 s (22 atoms, 240 k-points, light settings) to 5.5 min (88 atoms, 72 k-points, spin-polarised, light settings) on 16 vCPUs (AMD EPYC), summing to 18 min.", "r²SCAN relaxation, 8 runs: from 22 s (22 atoms, 240 k-points, 6 steps) to 5.7 min (88 atoms, 60 k-points, spin-polarised, 9 steps) on 16 vCPUs (AMD EPYC), summing to 16 min.", "r²SCAN single point, 3 runs (44 atoms, spin-polarised, light settings): from 72 s (120 k-points) to 2.3 min (162 k-points) on 16 vCPUs (AMD EPYC), summing to 4.7 min.", "r²SCAN single point with band energies (22 atoms, 450 k-points, bands at 208 k-points, spin-polarised): 98 s on 16 vCPUs (AMD EPYC).", "Together these used 11 vCPU-hours."]}}